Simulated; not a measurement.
{"formula": "SrLa2O4", "space_group": "Fd-3m", "property": "Seebeck coefficient against doping and temperature", "of": {"carriers": "holes"}, "method": {"name": "Boltzmann equation at a constant relaxation time, on HSE06's bands with spin–orbit coupling, as our own script fitted them to its levels and r²SCAN's", "program": "The DFT code and BoltzTraP2 26.3.1", "known_error": "In our only tests with gaps over 1 eV in r²SCAN, on three oxides and TiCoSb, whose gaps reach 2.2 eV, it fell short of all 14 measured coefficients, typically by a third."}, "notes": ["BoltzTraP2 interpolated the bands from 39 k-points that symmetry leaves distinct, and misses further points near the edges by about 4 meV.", "Each mass is that of one parabolic band with as many holes and the same conductivity or Seebeck coefficient.", "While one sign of carrier conducts, the coefficient depends on how the relaxation time changes with energy, and not on its length. The second set of values has scattering in proportion to the density of states, which in doped crystals missed measurements by more, nearly always falling short, and sometimes had the wrong sign.", "Doping only moves the Fermi level in the static crystal's bands, which is crude at 10²¹ per cm³. Phonon drag and polarons are left out, and whether the crystal can be so doped or so heated isn't calculated.", "The remaining notes are on the crystal's structure and ground state.", "The gap in r²SCAN is typically 20 to 30% too narrow, by our tests."], "caution": "Some of these results are doubtful; see the notes after them.", "values": {"net_doping_per_cm3": [1e+18, 1e+19, 1e+20, 1e+21], "seebeck_coefficient_microvolt_per_K": {"300 K": [773, 575, 378, 192], "600 K": [850, 652, 454, 257], "900 K": [888, 689, 491, 293]}, "seebeck_coefficient_with_scattering_by_density_of_states_microvolt_per_K": {"300 K": [652, 454, 260, 92], "600 K": [782, 584, 387, 197], "900 K": [846, 648, 450, 256]}, "conductivity_over_relaxation_time_1e18_per_ohm_m_s": {"300 K": [0.0061, 0.061, 0.6, 5.2], "600 K": [0.0033, 0.033, 0.32, 3.0], "900 K": [0.0023, 0.023, 0.23, 2.2]}, "fermi_level_below_the_valence_band_top_eV": {"300 K": [-0.16, -0.1, -0.04, 0.02], "600 K": [-0.41, -0.29, -0.17, -0.05], "900 K": [-0.66, -0.49, -0.31, -0.12]}, "conductivity_mass_in_electron_masses": {"300 K": [4.6, 4.6, 4.7, 5.4], "600 K": [8.6, 8.6, 8.7, 9.3], "900 K": [12, 12, 12, 13]}, "seebeck_mass_in_electron_masses": {"300 K": [8.7, 8.7, 8.8, 9.0], "600 K": [7.9, 7.9, 7.9, 7.8], "900 K": [7.0, 7.1, 7.0, 6.9]}, "highest_power_factor_over_relaxation_time_1e10_W_per_m_K2_s": {"300 K": 19, "600 K": 20, "900 K": 19}, "doping_at_that_power_factor_per_cm3": {"300 K": 1e+21, "600 K": 1e+21, "900 K": 1e+21}, "seebeck_coefficient_at_that_power_factor_microvolt_per_K": {"300 K": 192, "600 K": 257, "900 K": 293}, "gap_of_these_bands_eV": 5.11}, "structure": {"origin_choice": 2, "cell": {"a": 10.321}, "sites": [["Sr", "8a", 0.125, 0.125, 0.125], ["La", "16d", 0.5, 0.5, 0.5], ["O", "32e", 0.264, 0.264, 0.264]], "relaxed_in": "r²SCAN", "starting_structure": "a calculated one from the Materials Project"}, "ground_state": {"method": "r²SCAN", "program": "dft", "energy_above_hull_meV_per_atom": 72, "magnetic_order": "none"}, "notes_on_the_results": {"notes": ["The bands are r²SCAN's, corrected by a fit to HSE06's own levels at 33 k-points. Near the edges the fit misses a point that is left out of it by about 2 meV, on average.", "The bands have a gap of 5.11 eV, against a gap of 4.23 eV in r²SCAN with spin–orbit coupling. HSE06 places f bands only roughly, so these results would be unreliable if the narrow f bands of La lay near a band edge, which this calculation doesn't tell.", "Within 0.3 eV of their top, the valence bands have maxima at Γ (one valley, shared by 3 bands), at L (4 valleys, 0.03 eV lower), at L (4 valleys, 0.06 eV lower), at X (3 valleys, 0.08 eV lower) and further off at other points. Valleys with a barrier of under 15 meV between them count as one.", "The highest power factor is sought among the dopings of 10¹⁷ to 10²¹ per cm³ that give the coefficient the carriers' own sign, and leave the Fermi level within 0.5 eV of the gap. At 300, 600 and 900 K it is still rising at one of those limits.", "The remaining notes are on the crystal's structure and ground state.", "Another structure of this formula, one from the Materials Project in space group Pnma, lies 30 meV per atom below the crystal."]}, "run_times": {"this_property": ["r²SCAN+SOC single point with band energies, 5 runs (14 atoms, 4×4×4 k-mesh): from 9 s (bands at 3 k-points) to 30 s (bands at 47 k-points) on 16 vCPUs (AMD EPYC), summing to 69 s.", "Gaussian-process model of a hybrid's correction to the bands, 3 runs: 1 s each on 4 vCPUs (Intel Xeon), summing to 3 s.", "HSE06+SOC single point with band energies, 2 runs (14 atoms, 16 k-points, light settings): 1.9 min (bands at 12 k-points) and 2.6 min (bands at 18 k-points) on 16 vCPUs (AMD EPYC).", "BoltzTraP2, band interpolation and Boltzmann transport (14 atoms, 19 bands, 39 irreducible k-points): 6 s on 4 vCPUs (Intel Xeon).", "BoltzTraP2, band interpolation and search for valleys (14 atoms, 19 bands, 39 irreducible k-points): 2 s on 4 vCPUs (Intel Xeon).", "Together these used 91 vCPU-minutes."]}}